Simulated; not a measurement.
{"formula": "AgPu4O12", "space_group": "C2/m", "property": "relaxed structure and formation energy", "method": {"name": "r²SCAN", "program": "dft", "known_error": "On compounds of Pa to Cm in our tests, with or without rVV10, it missed over 50 measured formation enthalpies by 0.07 to 0.08 eV per atom and 147 volumes by 2.2% on average."}, "notes": ["A learned potential took the relaxation's first steps, and DFT finished it. No distortion of lower symmetry was looked for, except any that an order of spins or orbitals brings, so the crystal may be unstable against one.", "The values with spin–orbit coupling rest on a further run, with no atom moved and the spins started along c. All the others leave it out. With Pa to Cm we haven't tested the coupling's effect on the formation energy against measurement, and it can differ much between functionals and between programs.", "The hull is built from a list of measured and predicted phases of these elements, in the same method. Most of those were relaxed by a learned potential and then loosely by DFT, which in a few left the potential's cell as it was.", "In our tests the cohesive energies of 22 transition metals missed by 0.4 eV per atom on average, and a compound carries its elements' errors in proportion.", "In our tests the cohesive energies of Th to Cm missed by up to 1 eV per atom.", "The density takes Pu's mass number as 244.", "A label such as Pu1 counts that element's sites, in the structure's order.", "The formation energy is relative to fcc Ag, distorted δ-Pu (not its usual form, antiferromagnetic in r²SCAN, unlike the real metal) and O₂ molecules.", "Our list of phases has no other structure of this formula, so none was compared.", "A partly filled 5f shell has several states in r²SCAN, and a calculation can end in one that is up to 0.1 eV per atom above the lowest, with another gap and another ranking of the magnetic orders. An order of the 5f electrons can distort a crystal far more here than it really does: in our tests it strained a cubic one by 3.5%.", "The moments on plutonium are the spins alone, without the orbital moment, which opposes the spin and is usually as large or larger. The real moments on plutonium, and their order, may be quite different, or they may vanish.", "Plutonium has no stable isotope, so this crystal is radioactive.", "Without a U, r²SCAN can turn an insulating oxide or halide with moments into a metal.", "r²SCAN can give a metal moments that are too large, or that the real one lacks, and can choose the wrong order."], "caution": "Some of these results are doubtful; see the notes after them.", "values": {"formation_energy_eV_per_atom": -2.46, "energy_above_hull_meV_per_atom": 91, "cohesive_energy_eV_per_atom": 5.4, "band_gap_eV": 0.0, "states_at_fermi_level_per_eV_per_atom": 0.07, "unenhanced_sommerfeld_coefficient_mJ_per_K2_per_mol_of_atoms": 0.16, "density_g_per_cm3": 7.49, "volume_Å3_per_atom": 16.64, "magnetic_order": "ferrimagnetic", "kind_of_order_is_decided_in_this_method": true, "net_moment_μB_per_formula_unit": 7.0, "formation_energy_with_spin_orbit_eV_per_atom": -2.536, "band_gap_with_spin_orbit_eV": 0.0, "states_at_fermi_level_with_spin_orbit_per_eV_per_atom": 0.15, "dimensions_of_bonding": 3, "is_polar": false, "nearest_neighbours_Å": {"Pu–O": 1.84, "Ag–O": 2.19}, "neighbours": {"Ag": "4 O (2 at 2.19 and 2 at 2.57 Å, the nearest two 180° apart) [AgO₄ square, uneven bonds]", "Pu1": "6 O (2 at 1.84 and 4 at 2.35 Å, the nearest two 180° apart) [PuO₆ octahedron, uneven bonds, angles 81 to 99°]", "Pu2": "6 O (4 at 1.85 and 2 at 2.39 Å) [PuO₆ octahedron, uneven bonds]", "Pu3": "6 O (2 at 1.87, 2 at 2.16 and 2 at 2.34 Å, the nearest two 180° apart) [PuO₆ octahedron, uneven bonds]", "O1": "2 Pu at 2.16 Å and 1 Ag at 2.19 Å", "O2": "2 Pu at 1.84 and 2.39 Å and 1 Ag at 2.57 Å", "O3 and O4": "2 Pu (1 at 1.85 to 1.87 and 1 at 2.34 to 2.35 Å) (159 to 162° apart)"}, "shortest_distances_of_other_pairs_Å": {"Ag–Pu": 3.5}, "lowest_mixture_of_other_formulas": [{"formula": "PuO2", "space_group": "Fm-3m", "share_of_atoms": 0.706, "formation_energy_eV_per_atom": -3.581, "structure_is_from": "the Materials Project"}, {"formula": "O2", "space_group": "C2/m", "share_of_atoms": 0.176, "formation_energy_eV_per_atom": -0.028, "structure_is_from": "the Materials Project"}, {"formula": "AgO", "space_group": "P2_1/c", "share_of_atoms": 0.118, "formation_energy_eV_per_atom": -0.156, "structure_is_from": "the Materials Project"}], "energy_above_that_mixture_meV_per_atom": 91}, "structure": {"cell": {"a": 8.252, "b": 11.331, "c": 7.23, "beta": 123.17}, "sites": [["Ag", "2a", 0, 0, 0], ["Pu", "2c", 0, 0, 0.5], ["Pu", "2d", 0, 0.5, 0.5], ["Pu", "4e", 0.25, 0.25, 0], ["O", "4g", 0, 0.1932, 0], ["O", "4i", 0.1794, 0, 0.4236], ["O", "8j", 0.0683, 0.3849, 0.7129], ["O", "8j", 0.1887, 0.1352, 0.7863]], "relaxed_in": "r²SCAN", "before_relaxation": {"source": "a calculated one from the Alexandria database", "left_out_as_compressed": true, "compared_with": "the relaxed cell, which is over 3% larger"}}, "notes_on_the_results": {"notes": ["The states at the Fermi level are averaged over about 0.1 eV. Its bands overlap so little that this average may be what gives it most of them, so they and the Sommerfeld coefficient are only rough.", "The crystal's relaxation began in space group I4/mmm with 17 atoms in the primitive cell, and didn't keep that symmetry.", "Through its 4 O, Ag shares corners with 8 Pu. Through its 6 O, each Pu shares corners with 2 Ag and 6 Pu (Pu–O–Pu 145 to 162°).", "Any gap is under 0.05 eV, as the valence and conduction bands touch or nearly do. r²SCAN puts the filled 5f levels of plutonium too high and the empty ones too low, which can close a gap, and then makes its magnetic order unreliable.", "With spin–orbit coupling it has no gap, as the valence and conduction bands, of both spins together, overlap by at least 0.07 eV. Without it there is none, as they overlap by at least 0.02 eV. The two overlaps come from different k-points, so a change in them needn't all be the coupling's."]}, "run_times": {"relaxation_and_ground_state": ["The learned potential PET-OMat, first guess at the structure, which DFT may not use (17 atoms): 13 s on 4 vCPUs (AMD EPYC).", "r²SCAN single point, 9 runs (17 atoms): from 23 s (4×4×4 k-mesh, light settings) to 4.2 min (4×4×4 k-mesh, spin-polarised, light settings) on 4 vCPUs (Intel Xeon), summing to 13 min.", "r²SCAN single point, 36 runs (spin-polarised): from 19 s to 3.9 min (both of those: 34 atoms, 32 k-points, light settings) on 16 vCPUs, summing to 56 min.", "r²SCAN relaxation, 10 runs (spin-polarised): from 73 s (17 atoms, 72 k-points, 2 steps) to 21 min (17 atoms, 192 k-points, 21 steps) on 16 vCPUs, summing to 63 min.", "r²SCAN relaxation (17 atoms, 192 k-points, spin-polarised, 20 steps): 56 min on 32 vCPUs (Intel Xeon).", "r²SCAN relaxation, unconverged (17 atoms, 192 k-points, spin-polarised, 26 steps): 28 min on 16 vCPUs (Intel Xeon).", "r²SCAN relaxation, with its SCF unconverged (17 atoms, 192 k-points, spin-polarised, 5 steps): 13 min on 16 vCPUs (Intel Xeon).", "r²SCAN single point with band energies, 4 runs (17 atoms, 288 k-points, spin-polarised): from 92 s (bands at 46 k-points) to 3.5 min (bands at 30 k-points) on 16 vCPUs, summing to 9.7 min.", "r²SCAN single point with density of states (17 atoms, 4×4×4 k-mesh, 8×8×8 k-mesh for the density of states, spin-polarised): 53 s on 16 vCPUs (AMD EPYC).", "r²SCAN+SOC single point with density of states (17 atoms, 4×4×4 k-mesh, 8×8×8 k-mesh for the density of states): 16 min on 16 vCPUs (Intel Xeon).", "r²SCAN+SOC single point with band energies (17 atoms, 4×4×4 k-mesh, bands at 17 k-points): 8.6 min on 16 vCPUs (AMD EPYC).", "Together these used 83 vCPU-hours."]}}